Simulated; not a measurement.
{"formula": "LiC5H3O2N4·2H2O", "space_group": "P1", "property": "Bader charges", "method": {"name": "r²SCAN+rVV10, with Bader's analysis of the density", "program": "our DFT code", "known_error": "In our tests on over 100 crystals, our DFT code's and VASP's mean charges of an element differed by 0.01 e in the median, and by about 0.3 e at most, in perchlorates, where our DFT code's match a calculation with all the electrons."}, "notes": ["Sites are numbered by element in the order of the structure's list, and are given only where an element's atoms differ by 0.05 e or more.", "A Bader charge is not an oxidation state: in a salt it's usually smaller, and in an alloy it also counts how the atoms share the space.", "Our own script averages the atoms' charges, and gives any maximum of the density on a bond between two like atoms of a non-metal or metalloid to those atoms.", "The remaining notes are on the crystal's structure and ground state.", "The gap in r²SCAN+rVV10 is typically 20 to 30% too narrow, by our tests."], "values": {"mean_charges_e": {"Li": 0.9, "C": 1.18, "O": -1.3, "N": -1.33, "H": 0.53}, "charges_of_unlike_sites_e": {"C1": 1.04, "C2": 1.1, "C3": 1.39, "C4": 1.91, "C5": 0.47, "N1": -1.32, "N2": -1.33, "N3": -1.37, "N4": -1.31, "H1": 0.63, "H2": 0.13, "H3": 0.55, "H4": 0.63, "H5": 0.52, "H6": 0.64, "H7": 0.64}, "mean_basin_volumes_Å3": {"Li": 3.1, "C": 6.8, "O": 17.9, "N": 14.9, "H": 2.6}}, "structure": {"cell": {"a": 4.434, "b": 5.44, "c": 8.351, "alpha": 105.48, "beta": 103.2, "gamma": 94.7}, "sites": [["Li", "1a", -0.0038, 0.0018, 0.0005], ["C", "1a", 0.1162, 0.6483, 0.5011], ["C", "1a", 0.2314, 0.6192, 0.7643], ["C", "1a", 0.7942, 0.9838, 0.5326], ["C", "1a", 0.93, 0.7681, 0.264], ["C", "1a", 0.9769, 0.822, 0.6062], ["O", "1a", 0.3772, 0.2153, 0.166], ["O", "1a", 0.6456, 0.1468, 0.6044], ["O", "1a", 0.7402, 0.2554, 0.9455], ["O", "1a", 0.8858, 0.7556, 0.1067], ["N", "1a", 0.0528, 0.8007, 0.7713], ["N", "1a", 0.1019, 0.6138, 0.3342], ["N", "1a", 0.2767, 0.5209, 0.6047], ["N", "1a", 0.7877, 0.9469, 0.3617], ["H", "1a", 0.3025, 0.3752, 0.2219], ["H", "1a", 0.3364, 0.5517, 0.8715], ["H", "1a", 0.4111, 0.3791, 0.5733], ["H", "1a", 0.4986, 0.2528, 0.0886], ["H", "1a", 0.6471, 0.0503, 0.2973], ["H", "1a", 0.6917, 0.2129, 0.8187], ["H", "1a", 0.8249, 0.4414, 0.993]], "relaxed_in": "r²SCAN+rVV10", "starting_structure": "a measured one from the Crystallography Open Database"}, "ground_state": {"method": "r²SCAN+rVV10", "program": "our DFT code", "energy_above_hull_meV_per_atom": 81, "magnetic_order": "none"}, "notes_on_the_results": {"notes": ["The remaining notes are on the crystal's structure and ground state.", "Its volume ends 5% smaller than in the measured structure from which it began. The calculation leaves out thermal and zero-point expansion."]}, "run_times": {"this_property": ["Our DFT code, r²SCAN+rVV10 single point with Bader charges (21 atoms, 216 k-points): 17 s on 16 vCPUs (AMD EPYC)."]}}